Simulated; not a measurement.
{"formula": "Ru2InSi", "space_group": "P4/mmm", "property": "plasma frequency and Fermi velocity", "method": {"name": "r²SCAN", "program": "The DFT code and BoltzTraP2 26.3.1", "known_error": "In our tests on 28 metals, its plasma frequencies missed the measured ones by 13% in the median and were mostly too high, most of all in the magnets Fe and FeSn, at 1.7 and 2.6 times the measured."}, "notes": ["BoltzTraP2 interpolated the bands from 312 irreducible k-points. The sums over the Fermi surface are at 300 K, without spin–orbit coupling. The plasma frequency is Drude's, unscreened. All electrons are taken to have one mean free path λ, which isn't calculated. Correlations that make electrons heavier are left out."], "values": {"plasma_frequency_eV": 5.6, "rms_fermi_velocity_1e5_m_per_s": 5.7, "resistivity_times_mean_free_path_1e-16_ohm_m2": 11.4, "lowest_plasma_frequency_eV": 4.51, "highest_plasma_frequency_eV": 6.08, "resistivity_times_mean_free_path_along_best_axis_1e-16_ohm_m2": 9.85, "resistivity_times_mean_free_path_along_worst_axis_1e-16_ohm_m2": 16.5}, "structure": {"cell": {"a": 2.98, "c": 6.47}, "sites": [["Ru", "2g", 0, 0, 0.2875], ["In", "1c", 0.5, 0.5, 0], ["Si", "1d", 0.5, 0.5, 0.5]], "relaxed_in": "r²SCAN", "starting_structure": "a calculated one from the Alexandria database"}, "ground_state": {"method": "r²SCAN", "program": "dft", "energy_above_hull_meV_per_atom": 62, "magnetic_order": "none"}, "notes_on_the_results": {"notes": ["The plasma frequency is 6.08 eV in the ab plane and 4.51 along c, with a root mean square of 5.60. On their own k-mesh, these sums have 0.53 states per eV and atom at the Fermi level.", "The resistivity times λ is 9.85 × 10⁻¹⁶ Ω m² in the ab plane and 16.5 along c, with a harmonic mean of 11.4."]}, "run_times": {"this_property": ["r²SCAN single point with band energies, 3 runs (4 atoms, 726 k-points): from 14 s (bands at 320 k-points) to 28 s (bands at 312 k-points) on 4 vCPUs (Intel Xeon), summing to 65 s.", "BoltzTraP2, band interpolation and Boltzmann transport, 2 runs (4 atoms, 6 bands): 13 s (312 irreducible k-points) and 18 s (126 irreducible k-points) on 4 vCPUs (AMD EPYC).", "Together these used 6.4 vCPU-minutes."]}}